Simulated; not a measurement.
{"step": "SiH3Cl* → SiH3* + Cl*", "covered_by": "PF3*, 3 in the cell, or 2.9 a nm²", "face": "δ-Ni₂Si(100)", "about": "Part of a network of reactions for the thermal atomic layer deposition of Ni2Si on itself. The slab was cut from the crystal at rev-vdW-DF2's lattice (a = 5.016, b = 3.715, c = 7.040 Å), and is 6.9 Å thick, with its lowest 44% of atoms held and Ni outermost. In rev-vdW-DF2 it had the lowest surface energy, by only 1 to 3%, of 57 endings of 9 low-index faces that aren't polar, each in its smallest cell, at chemical potentials midway between those of the film's equilibria with its two neighbouring solids. In rev-vdW-DF2's tests of this slab with Cl, CO and an adatom, a finer k-mesh than the energies' moved an energy of adsorption by up to 0.007 eV (0.5%), a wider cell (where the site was the same) by 0.009 eV (0.7%), and more held layers by 0.07 eV (5.0%), where the percentages are of those energies' mean size. The film is taken to be this form of the crystal, though it may grow in another, or be amorphous.", "method": "Plane-wave PAW DFT in our DFT code. rev-vdW-DF2 made the structures and vibrations, from starts that learned potentials proposed, and r²SCAN+rVV10, optB88-vdW and RPBE are single points on those structures. optB88-vdW is close kin to rev-vdW-DF2, so their agreement shows little. RPBE has no dispersion, so it binds large fragments too weakly, to the slab and to each other. A star marks what is adsorbed. Energies are electronic, with no zero-point energy unless they say so. PET-MAD ran with D3 dispersion. The slab is Ni48Si24, with its lowest 32 atoms held, in a cell of 1.05 nm² by 22.5 Å, with a dipole correction. Its k-mesh is 2×2 shifted for structures and 3×3 for energies, which are extrapolated from a Gaussian smearing of 0.2 eV. Each energy had a search for lower electronic states. rev-vdW-DF2's also tested for a magnet, and the other methods have spin only where it found one. In a bond or a structure the slab's atoms are marked (s) and the layer's (l), and z is from the slab's highest atom under the layer alone. Atoms count as bonded within 1.22 times the sum of their covalent radii plus 0.1 Å, and hollows of different stacking aren't told apart. Wavenumbers are with the slab held still, so by the reduced mass the stretch of a bond to one of its atoms is too low, by up to about half where that atom is much the lighter. The layer is held still too, so the stretch of a heavy atom's bond to one of its light atoms can be several times too low. The layer's copies are spectators, and whatever the equation names is added to them. Every structure has that same count, which stay whole on the slab but are arranged anew, and its energy is taken against the layer alone, as its own search arranged it, which needn't be the lowest way. What is added can squeeze the spectators into the rest of a small cell, which can cost more than on a wide face at this coverage. Only a metal atom that is added, bare or in a complex, may bond to spectators, and not if one of its ligands is their like. Any other bond to one counts as another species, and so as another step. Whether such a layer would form, or last at a process's temperature, isn't tested here. Each reactant and product is at its lowest found, in a cell of its own with the whole layer. But SiH3Cl* was sought by landing the free molecule, so a lower form may lie behind a barrier. A path may pass through such a form, and the values still count from the given one.", "the_layer_alone_in_rev-vdW-DF2": {"copies_by_their_bonds": {"P to 1 Ni": 3}}, "search": "The learned potential PET-MAD began 18 scans and 40 guesses with the bonds half made, tried tops in 112 further arrangements of the spectators, and refined the lowest. DFT tried 3 of its lowest paths, and a lower one may exist. Moves between sites, of the spectators too, are taken to be faster than the step.", "known_errors": ["Against 15 barriers of small molecules on Ru, Rh, Ir and NiAl, derived from measurements (three are those of functionals that match molecular beams, one of them RPBE), the mean absolute error was 0.41 eV (46% of the mean size) in rev-vdW-DF2, 0.50 (55%) in r²SCAN+rVV10, 0.35 (39%) in optB88-vdW and 0.16 (18%) in RPBE. On average rev-vdW-DF2 put the 7 from the gas 0.56 eV (77%) too low, the 5 splittings on the surface 0.29 eV (31%) too low and the 3 recombinations 0.28 eV (22%) too high. In rev-vdW-DF2, 29 differences between them of over 0.2 eV (0.87 on average) were 58% off, and 86% had the right sign. So rev-vdW-DF2 missed our pass mark (0.2 eV and 25%, with differences under 50% off and 85% right in sign). RPBE met it. Trends between faces are barely tested. No measured case had a halogen, a precursor or a large ligand, or was on Mo or a silicide.", "That check is of clean faces. Among spectators only two values were checked, water's binding among O on Ru and CO's barrier to burning among O on Rh (with 0.44 of a layer, against the measured 0.5), and the mean absolute error was 0.18 eV (20% of the mean size) in rev-vdW-DF2, 0.33 (37%) in r²SCAN+rVV10, 0.18 (21%) in optB88-vdW and 0.27 (30%) in RPBE. These are too few for a pass.", "A lower arrangement may exist. A fragment that is no step's reactant has seldom had such a start.", "Of 161 random states and tops on covered faces, a search twice as long from another seed found one lower by over 0.1 eV for 29 (18%), by 1.12 eV at most, and only a higher one for 25. It found one for 1 of the 2 that had none.", "In 14 random cases with no spin in the narrower cells, VASP's r²SCAN+rVV10 gave the saddles' heights over their two ends within 0.008 eV of this program's on average (1.0% of their mean size), and 0.04 eV at worst."], "outcome": "The top is a saddle that was converged on DFT's forces, with a negative curvature along its mode. DFT relaxations from its two sides gave the structures before and after it. Those could stop at 0.05 eV/Å, so either may be a shelf and no true minimum.", "top_above_the_reactants_eV": {"covered": {"rev-vdW-DF2": 0.64, "r²SCAN+rVV10": 0.67, "optB88-vdW": 0.66, "RPBE": 0.96, "range": "0.32 eV, 44% of their mean size (0.03 eV without RPBE)"}, "clean": {"rev-vdW-DF2": 0.6, "r²SCAN+rVV10": 0.62, "optB88-vdW": 0.64, "RPBE": 0.66}}, "top_above_the_free_molecule_eV": {"covered": {"rev-vdW-DF2": -0.97, "r²SCAN+rVV10": -1.16, "optB88-vdW": -0.91, "RPBE": 0.11, "range": "1.27 eV, 161% of their mean size (0.25 eV without RPBE)", "signs": "differ, but only by RPBE's"}, "clean": {"rev-vdW-DF2": -1.24, "r²SCAN+rVV10": -1.5, "optB88-vdW": -1.06, "RPBE": -0.4}}, "top_above_the_products_eV": {"covered": {"rev-vdW-DF2": 1.06, "r²SCAN+rVV10": 1.2, "optB88-vdW": 0.99, "RPBE": 1.04, "range": "0.21 eV, 20% of their mean size (0.21 eV without RPBE)"}, "clean": {"rev-vdW-DF2": 1.16, "r²SCAN+rVV10": 1.32, "optB88-vdW": 1.1, "RPBE": 1.09}}, "reaction_energy_eV": {"covered": {"rev-vdW-DF2": -0.42, "r²SCAN+rVV10": -0.52, "optB88-vdW": -0.33, "RPBE": -0.09, "range": "0.43 eV, 126% of their mean size (0.19 eV without RPBE)", "signs": "agree"}, "clean": {"rev-vdW-DF2": -0.56, "r²SCAN+rVV10": -0.7, "optB88-vdW": -0.46, "RPBE": -0.43}}, "rise_of_the_top_from_the_clean_face_eV": {"rev-vdW-DF2": 0.26, "r²SCAN+rVV10": 0.34, "optB88-vdW": 0.15, "RPBE": 0.51, "range": "0.36 eV, 114% of their mean size (0.19 eV without RPBE)", "signs": "agree"}, "entrance": "PET-MAD pressed the molecule through the layer onto the slab and lifted it off in several ways, and DFT relaxed only the highest point of the lowest one or two, with the height of its centre held and springs that keep its bonds from stretching far, which can raise it. A point whose layer then moved by over 0.8 Å is passed over, so the easiest way in may be lower. It lay 5.4 Å from the slab, and at -0.13 eV against the free molecule in rev-vdW-DF2. So no clear barrier over the gas was seen, but the potential may hide one further in. The layer moved by up to 0.7 Å in that relaxation, so a point further in may lie higher.", "rates": {"about": "By transition-state theory, at kT/h over the highest in free energy of the top and the two sides, with no tunnelling, diffusion or count of equivalent paths. Where two fragments meet, a constant is per site, and is to be multiplied by both coverages. The adsorbate's atoms vibrate harmonically on a rigid slab, with imaginary modes and those under 50 cm⁻¹ raised to that, which understates the entropy of what is loosely bound. They leave out the layer's own vibrations and the entropy of its arrangements.", "°C": [200, 300, 400], "forward": {"rev-vdW-DF2_zero_point_change_to_the_top_eV": -0.02, "rev-vdW-DF2_prefactor_over_the_top_at_300_°C_per_s": "3.4e+12", "log10_rate_constant_per_s": {"rev-vdW-DF2": [5.9, 7.1, 7.9], "r²SCAN+rVV10": [5.5, 6.8, 7.7], "optB88-vdW": [5.6, 6.9, 7.7], "RPBE": [2.5, 4.3, 5.5], "range": [3.4, 2.8, 2.4], "range_without_RPBE": [0.4, 0.3, 0.2]}}, "backward": {"rev-vdW-DF2_zero_point_change_to_the_top_eV": -0.03, "rev-vdW-DF2_prefactor_over_the_top_at_300_°C_per_s": "9.9e+12", "log10_rate_constant_per_s": {"rev-vdW-DF2": [2.0, 3.9, 5.3], "r²SCAN+rVV10": [0.5, 2.7, 4.3], "optB88-vdW": [2.7, 4.5, 5.8], "RPBE": [2.2, 4.1, 5.5], "range": [2.2, 1.8, 1.5], "range_without_RPBE": [2.2, 1.8, 1.5]}}, "from_the_gas": {"about": "Of an ideal gas that is trapped at every collision, and then either leaves or takes this step, on 15 sites a nm². It assumes a free way to where the path begins, which may be a ready hole in the layer, so the real chance may be orders of magnitude lower.", "collisions_per_site_and_s_at_10_Pa": [9900.0, 9000.0, 8300.0], "log10_chance_per_collision_if_the_way_in_is_free": {"rev-vdW-DF2": [0.0, 0.0, 0.0], "r²SCAN+rVV10": [0.0, 0.0, 0.0], "optB88-vdW": [0.0, 0.0, 0.0], "RPBE": [-5.4, -5.1, -4.8], "range": [5.4, 5.1, 4.8], "range_without_RPBE": [0.0, 0.0, 0.0]}}}, "in_rev-vdW-DF2": {"apart": {"SiH3Cl*": "Si to 2 Ni; H to 1 Ni (×2)", "Cl*": "Cl to 2 Ni", "SiH3*": "Si to 3 Ni and 1 Si; H to 1 Ni (×2)"}, "along_the_path": {"before": {"eV_against_the_top_on_the_structures_mesh": -0.32, "parting_Si1–Cl5_Å": 2.19, "bonded": "Si to 2 Ni and 1 Si; H to 1 Ni (×2); Cl to 1 Ni"}, "top": {"eV_against_the_top_on_the_structures_mesh": 0.0, "parting_Si1–Cl5_Å": 2.81, "bonded": "Si to 2 Ni and 1 Si; H to 1 Ni (×2); Cl to 1 Ni"}, "after": {"eV_against_the_top_on_the_structures_mesh": -0.34, "parting_Si1–Cl5_Å": 3.59, "bonded": "Si to 2 Ni and 1 Si; H to 1 Ni (×2); Cl to 1 Ni and 1 Si"}}, "at_the_top": {"bonds_to_the_slab_Å": {"Si1–Ni(s)": [2.27, 2.32], "Si1–Si(s)": [2.53], "H2–Ni(s)": [1.56], "H3–Ni(s)": [1.6], "Cl5–Ni(s)": [2.24]}, "own_bonds_Å": {"Si1–H2": 1.74, "Si1–H3": 1.68, "Si1–H4": 1.49}, "bader_charge_e": -0.31, "bader_charges_e": {"Si1": 1.69, "H2": -0.41, "H3": -0.47, "H4": -0.59, "Cl5": -0.53}, "work_function_eV": {"the_layer_alone": 5.45, "with_it": 5.45}, "wavenumbers_cm-1": "115i 60 129 205 240 277 411 478 528 692 1018 1160 1544 1660 2169", "to_the_nearest_spectators_Å": ["H3–P(l) 3.63", "Si1–F(l) 3.69", "Cl5–P(l) 4.10"], "structure_Å": "Si1 0.00 0.00 1.34; H2 -1.74 -0.01 1.35; H3 0.32 -1.64 1.50; H4 0.13 0.41 2.76; Cl5 2.70 0.73 1.68; Si(s) 0.52 0.45 -1.10; Ni(s) -1.66 0.68 -0.05; Ni(s) 0.83 -1.69 -0.01; Ni(s) 2.73 0.08 -0.46; P(l) 2.71 -4.33 2.00; F(l) -2.70 -2.40 2.08; P(l) 6.02 3.10 2.06"}}, "doubts": ["Some of these results are doubtful; see the notes after them."], "notes_on_the_results": {"doubts": ["In rev-vdW-DF2 2 of 7 starts of SiH3Cl* didn't stay as they were. The lowest of those became SiH2Cl* + H*, 0.05 eV below the given state, which may be short-lived.", "On PET-MAD 8 of 56 starts of SiH3Cl* broke up, so it may split where it reaches the slab, as most of those starts put it in a ready hole in the layer. Its state is only the lowest that stayed whole.", "On PET-MAD 8 of 40 starts of SiH3Cl* on the clean face broke up, so it may split as it lands. Its state is only the lowest that stayed whole."]}, "run_times": ["a search for a fragment's layers with the learned potential PET-MAD (120 atoms): 4,139 s on 16 vCPUs (AMD EPYC).", "anneals by molecular dynamics, and relaxations with a learned potential, and not DFT (84 atoms): 119 s on one shared H100.", "relaxations with a learned potential, and not DFT (84 atoms): 1 s on one shared H100.", "rev-vdW-DF2 relaxation of a slab in our DFT code, 5 runs (84 atoms): 88 to 197 s each on 16 vCPUs (AMD EPYC).", "rev-vdW-DF2 single point on a slab in our DFT code, with a search for lower electronic states, 3 runs (84 to 89 atoms): 38 to 391 s each on 16 vCPUs (AMD EPYC).", "a search for a fragment's poses with the learned potential PET-MAD (77 atoms): 383 s on 16 vCPUs (AMD EPYC).", "a search for a step's saddles with the learned potential PET-MAD, 2 runs (77 to 89 atoms): 1,248 to 1,881 s each on 16 vCPUs (AMD EPYC).", "a search for a fragment's poses among spectators with the learned potential PET-MAD (89 atoms): 800 s on 16 vCPUs (AMD EPYC).", "rev-vdW-DF2 search for a saddle and its ends in our DFT code, with the learned potential PET-MAD choosing the steps (89 atoms): 843 s on 16 vCPUs (AMD EPYC).", "r²SCAN+rVV10 single point on a slab in our DFT code, with a search for lower electronic states, 2 runs (84 to 89 atoms): 178 to 434 s each on 16 vCPUs (AMD EPYC, Intel Xeon).", "optB88-vdW single point on a slab in our DFT code, with a search for lower electronic states, 2 runs (84 to 89 atoms): 48 to 66 s each on 16 vCPUs (AMD EPYC).", "RPBE single point on a slab in our DFT code, with a search for lower electronic states, 2 runs (84 to 89 atoms): 38 to 46 s each on 16 vCPUs (AMD EPYC).", "rev-vdW-DF2 force constants of an adsorbate by finite differences in our DFT code (89 atoms): 357 s on 16 vCPUs (AMD EPYC)."]}